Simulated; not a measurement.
{"material": "amorphous Si₅₀La₃₉P₁₁ oxide", "nominal_atomic_percent": {"La": 13.64, "O": 65.03, "P": 3.85, "Si": 17.48}, "how_its_cells_were_made": "The learned potential PET-MAD-S 1.6 cooled 6 melts of about 103 atoms (starting temperature 3700 to 4100 K) at 81 to 91 K/ps, with its pressure corrected to DFT's, to 45% of their starting temperature, and then to 300 K in a few ps. VASP, in r²SCAN+rVV10 without spin, then relaxed each glass's atoms and volume at 0 K. Springs kept the hot anions from pairing. So fast a quench leaves more disorder than a real glass has, and the composition may really crystallise or unmix.", "cell": "Number 1 of 6. One cell's values scatter about the glass's.", "atoms_in_the_cell": {"La": 14, "O": 67, "P": 4, "Si": 18}, "structure": {"method": "A learned potential's quench, last relaxed in r²SCAN+rVV10 by our DFT code.", "cubic_cell_side_angstrom": 11.392, "positions_angstrom": {"La": [[1.66, 6.6, 9.2], [10.8, 0.12, 3.64], [8.8, 0.67, 0.33], [1.27, 3.19, 10.61], [7.14, 5.02, 1.76], [8.04, 1.76, 6.12], [1.47, 8.98, 5.86], [9.14, 4.62, 9.6], [4.64, 3.1, 4.26], [3.94, 7.38, 1.8], [7.28, 10.16, 8.82], [4.55, 0.61, 1.1], [5.48, 5.65, 9.79], [3.69, 2.79, 7.78]], "O": [[10.51, 1.43, 5.59], [7.2, 9.83, 11.35], [2.97, 4.55, 9.19], [9.25, 8.79, 7.73], [5.38, 3.18, 1.87], [3.33, 2.77, 0.29], [2.75, 8.79, 7.78], [2.54, 1.19, 9.22], [8.3, 10.86, 6.76], [5.97, 3.43, 6.35], [1.55, 5.37, 6.91], [3.56, 10.1, 9.73], [6.33, 10.45, 3.88], [3.47, 1.46, 5.79], [0.46, 3.73, 2.11], [11.09, 7.74, 1.06], [10.24, 3.52, 0.06], [0.09, 4.55, 8.79], [0.93, 2.68, 7.19], [10.15, 1.75, 1.99], [9.16, 4.22, 2.42], [1.48, 4.65, 4.41], [10.73, 4.39, 6.07], [9.79, 6.47, 4.73], [5.48, 2.98, 9.48], [11.25, 0.32, 7.89], [5.25, 5.66, 3.39], [7.36, 5.14, 11.0], [4.32, 9.65, 2.36], [9.55, 8.41, 3.04], [1.57, 11.2, 4.65], [2.22, 7.67, 0.29], [11.15, 1.25, 10.28], [5.23, 9.38, 8.04], [6.73, 1.22, 8.16], [5.17, 8.11, 4.27], [10.59, 9.79, 5.53], [3.04, 4.18, 2.45], [7.15, 7.83, 9.91], [9.71, 2.51, 7.8], [8.59, 0.28, 4.07], [8.17, 4.55, 5.75], [9.71, 10.75, 9.67], [8.58, 7.88, 0.67], [8.27, 8.6, 5.35], [0.9, 10.47, 9.71], [9.99, 10.22, 1.32], [7.04, 5.06, 8.14], [6.13, 7.59, 0.8], [4.49, 5.3, 0.57], [6.49, 1.67, 4.28], [6.13, 6.17, 5.9], [7.44, 6.87, 3.65], [3.67, 4.59, 5.84], [2.5, 7.03, 5.06], [3.89, 10.3, 4.94], [0.87, 5.54, 11.23], [9.4, 6.23, 7.33], [0.24, 7.73, 7.44], [7.89, 2.41, 10.09], [2.51, 0.07, 0.25], [4.07, 7.63, 9.47], [10.33, 6.99, 9.59], [1.45, 6.24, 2.31], [6.16, 0.71, 10.48], [3.63, 1.03, 3.27], [7.0, 0.64, 1.86]], "P": [[3.94, 8.97, 8.71], [6.55, 1.89, 9.55], [7.22, 8.3, 11.37], [11.06, 0.01, 9.42]], "Si": [[7.12, 0.42, 3.45], [2.4, 5.5, 5.5], [1.53, 4.69, 2.82], [0.98, 6.8, 0.82], [2.38, 11.23, 10.09], [8.78, 7.63, 4.19], [3.09, 0.36, 4.66], [4.07, 3.86, 1.18], [9.83, 8.64, 1.44], [5.95, 6.7, 4.39], [0.43, 4.25, 7.26], [10.93, 1.74, 7.09], [9.18, 9.61, 6.27], [9.53, 5.43, 5.93], [6.75, 4.81, 6.59], [10.28, 3.35, 1.67], [4.94, 9.68, 3.85], [10.18, 7.48, 8.1]]}}, "density": {"method": "The volume that VASP's r²SCAN+rVV10 gave after the learned potential's quench.", "known_error": "It was 4% from the measured density (root mean square) in 45 oxide glasses and dense films.", "g_per_cm3": 4.1}, "thermal_conductivity": {"method": "Calculated by the harmonic theory of Allen and Feldman, in r²SCAN+rVV10 without spin, by our plane-wave PAW DFT code. That relaxed the cell's atoms again at its volume, to 0.003 eV/Å, and found its force constants by perturbation theory, at 500 eV and Γ. They were interpolated to 4×4×4 wavevectors, with the long-ranged forces of the Born charges. A mode's diffusivity sums its couplings to the others by the heat flux, and we gave that sum's delta function a Gaussian's standard deviation of 1.2 meV, which is four spacings of the lower half of the modes. The modes have Bose–Einstein statistics, and the structure is frozen at every temperature. Anharmonicity, the long free paths of sound waves, any electrons' heat and a film's interfaces are left out.", "known_error": "It usually reads low, and it failed its check on films. For about 55 bulk oxide glasses at room temperature, it gave a median 0.8 of the measured value, and 0.65 to 1.1 for eight in ten. About a quarter of those were measured as diffusivities, which we multiplied by our own heat capacities. For 19 oxide and nitride films the median was 0.8 too, but that range was 0.5 to 1.6, and it predicted the changes between one laboratory's films no better than assuming none. In–Zn and In–Ga–Zn oxides read 0.45 to 0.75, and no oxide of Hf or Zr could be checked. Other temperatures are nearly unchecked, and the cold values can be much lower still, as Si₃N₄'s was at 100 K.", "at_300_k_w_per_m_k": 0.579, "along_x_y_and_z_at_300_k_w_per_m_k": [0.617, 0.562, 0.557], "by_temperature_w_per_m_k": {"100 K": 0.341, "150 K": 0.436, "200 K": 0.499, "250 K": 0.544, "300 K": 0.579, "400 K": 0.627, "500 K": 0.658, "600 K": 0.678}}, "dielectric_response": {"method": "Perturbation theory in r²SCAN+rVV10 by our DFT code, on a shifted 2×2×2 mesh, with the ions' part from the harmonic modes at Γ. One soft mode can dominate that part in a cell.", "known_error": "These weren't themselves checked against measurements. In 356 oxide cells both constants were a median 2% above those of a method in VASP, whose static constant erred by about 25% against measured oxides. That one was 1.6 to 1.8 times too high for five of nine films with much La or Zr, and only 0.4 to 0.6 of the four highest measured constants, those of Nb₂O₅, SrTa₂O₆, LaLuO₃ and a bismuth borate.", "electronic_dielectric_constant": 2.98, "static_dielectric_constant": 11.0, "mean_born_charges_e": {"La": 4.0, "O": -1.92, "P": 3.59, "Si": 3.26}}, "run_times": ["r²SCAN+rVV10 relaxation, perturbation theory with a field and Allen–Feldman sums in our DFT code (103 atoms): 576 s on 16 vCPUs (AMD EPYC)."]}